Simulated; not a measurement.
{"step": "NH2* + O* → NH* + OH*", "face": "β-Mo₂N(001)", "about": "Part of a network of reactions for the thermal atomic layer deposition of Mo2N on itself. The slab was cut from the crystal at rev-vdW-DF2's lattice (a = 4.244, c = 7.987 Å), and is 10.3 Å thick, with its lowest 67% of atoms held and Mo and N outermost. In rev-vdW-DF2 it had the lowest surface energy of 12 endings with the film's own formula, of 8 low-index faces that aren't polar, each in its smallest cell. In rev-vdW-DF2's tests of this slab with Cl, CO and an adatom, a finer k-mesh than the energies' moved an energy of adsorption by up to 0.03 eV (1.3%), a wider cell (where the site was the same) by 0.01 eV (0.4%), and more held layers by 0.01 eV (0.6%), where the percentages are of those energies' mean size. In rev-vdW-DF2 3.5% of the bulk crystal's phonon modes are imaginary, down to 125i cm⁻¹, so it may distort, though this slab didn't. By that functional's static energies this ending would take up more N wherever the film is stable, so a lone fragment here binds to a face that would probably be partly covered. Vibrations are taken on a rigid slab, so by the reduced mass the stretch of a bond to one of its N, other than H's, can be a quarter or more too low. The film is taken to be this form of the crystal, though it may grow in another, or be amorphous.", "method": "Plane-wave PAW DFT in our DFT code. rev-vdW-DF2 made the structures and vibrations, from starts that learned potentials proposed, and r²SCAN+rVV10, optB88-vdW and RPBE are single points on those structures. optB88-vdW is close kin to rev-vdW-DF2, so their agreement shows little, and RPBE has no dispersion, so it binds large fragments too weakly. A star marks what is adsorbed. Each fragment is alone in its cell on a clean face, where a film that grows is crowded and rough. Energies are electronic, with no zero-point energy unless they say so. The slab is Mo72N36, with its lowest 72 atoms held, in a cell of 1.08 nm² by 27.5 Å, with a dipole correction. Its k-mesh is 2×2 shifted for structures and 3×3 shifted for energies, which are extrapolated from a Gaussian smearing of 0.2 eV. Each energy had a search for lower electronic states. rev-vdW-DF2's also tested for a magnet, and the other methods have spin only where it found one. Wavenumbers are with the slab held still, so by the reduced mass the stretch of a bond to one of its atoms is too low, by up to about half where that atom is much the lighter. Reactants and products are each at their lowest found, and apart, from runs that aren't among those timed here. Atoms count as bonded within 1.22 times the sum of their covalent radii plus 0.1 Å, and hollows of different stacking aren't told apart.", "search": "The learned potential PET-MAD began 18 scans and 40 guesses with the bonds half made, and refined the lowest, which it also tried at 24 other places. Another learned potential climbed from 32 copies of the lowest tops. DFT tried 2 of the lowest paths, and a lower one may exist. Moves between sites and conformers are taken to be faster than the step. One calculator jumped between all these structures, which is the likely cause of any warning on its trajectory's energy.", "known_errors": ["Against 15 barriers of small molecules on Ru, Rh, Ir and NiAl, derived from measurements (three are those of functionals that match molecular beams, one of them RPBE), the mean absolute error was 0.41 eV (46% of the mean size) in rev-vdW-DF2, 0.50 (55%) in r²SCAN+rVV10, 0.35 (39%) in optB88-vdW and 0.16 (18%) in RPBE. On average rev-vdW-DF2 put the 7 from the gas 0.56 eV (77%) too low, the 5 splittings on the surface 0.29 eV (31%) too low and the 3 recombinations 0.28 eV (22%) too high. In rev-vdW-DF2, 29 differences between them of over 0.2 eV (0.87 on average) were 58% off, and 86% had the right sign. So rev-vdW-DF2 missed our pass mark (0.2 eV and 25%, with differences under 50% off and 85% right in sign). RPBE met it. Trends between faces are barely tested. No measured case had a halogen, a precursor or a large ligand, or was on Mo or a silicide.", "A random 162 steps were searched again on PET-MAD alone, about three times as hard and from another seed. In rev-vdW-DF2 its top was over 0.1 eV lower (about 14% of a typical barrier) in 24, and that much higher in 11. Only 10 of the lower ones were converged saddles that lead to the products, and those were at most 0.5 eV lower.", "As a test of the program alone, VASP made r²SCAN+rVV10 single points on the same structures for 1099 steps of smaller fragments without spin. Its barriers differed from our DFT code's by a mean 0.004 eV (0.6% of their mean size), and by at most 0.03."], "outcome": "The top is a saddle that was converged on DFT's forces, with a negative curvature along its mode. DFT relaxations from its two sides gave the structures before and after it. Those could stop at 0.05 eV/Å, so either may be a shelf and no true minimum.", "top_above_the_reactants_eV": {"rev-vdW-DF2": 1.06, "r²SCAN+rVV10": 1.01, "optB88-vdW": 1.06, "RPBE": 0.94, "range": "0.12 eV, 12% of their mean size (0.05 eV without RPBE)"}, "reaction_energy_eV": {"rev-vdW-DF2": 0.08, "r²SCAN+rVV10": 0.16, "optB88-vdW": 0.12, "RPBE": 0.13, "range": "0.08 eV, 65% of their mean size (0.08 eV without RPBE)", "signs": "agree"}, "rates": {"about": "By transition-state theory, at kT/h over the highest in free energy of the top and the two sides, with no tunnelling, diffusion or count of equivalent paths. Where two fragments meet, a constant is per site, and is to be multiplied by both coverages. The adsorbate's atoms vibrate harmonically on a rigid slab, with imaginary modes and those under 50 cm⁻¹ raised to that, which understates the entropy of what is loosely bound.", "°C": [200, 300, 400], "forward": {"rev-vdW-DF2_zero_point_change_to_the_top_eV": -0.08, "rev-vdW-DF2_prefactor_over_the_top_at_300_°C_per_s": "6.6e+12", "log10_rate_constant_per_s": {"rev-vdW-DF2": [2.4, 4.2, 5.5], "r²SCAN+rVV10": [2.9, 4.6, 5.9], "optB88-vdW": [2.4, 4.2, 5.5], "RPBE": [3.7, 5.3, 6.5], "range": [1.3, 1.1, 1.0], "range_without_RPBE": [0.5, 0.4, 0.4]}}, "backward": {"rev-vdW-DF2_zero_point_change_to_the_top_eV": -0.05, "rev-vdW-DF2_prefactor_over_the_top_at_300_°C_per_s": "5.6e+12", "log10_rate_constant_per_s": {"rev-vdW-DF2": [2.7, 4.5, 5.7], "r²SCAN+rVV10": [4.1, 5.6, 6.7], "optB88-vdW": [3.2, 4.9, 6.1], "RPBE": [4.6, 6.0, 7.0], "range": [1.9, 1.5, 1.3], "range_without_RPBE": [1.4, 1.1, 1.0]}}}, "in_rev-vdW-DF2": {"apart": {"NH2*": "N to 2 Mo", "O*": "O to 3 Mo", "NH*": "N to 4 Mo", "OH*": "O to 2 Mo"}, "along_the_path": {"before": {"eV_against_the_top_on_the_structures_mesh": -1.06, "parting_N1–H2_Å": 1.02, "forming_H2–O4_Å": 2.25, "bonded": "N to 2 Mo; O to 1 Mo"}, "top": {"eV_against_the_top_on_the_structures_mesh": 0.0, "parting_N1–H2_Å": 1.96, "forming_H2–O4_Å": 1.0, "bonded": "N to 2 Mo; O to 1 Mo"}, "after": {"eV_against_the_top_on_the_structures_mesh": -0.79, "parting_N1–H2_Å": 3.24, "forming_H2–O4_Å": 0.97, "bonded": "N to 4 Mo; O to 1 Mo"}}, "at_the_top": {"bonds_to_the_slab_Å": {"N1–Mo(s)": [2.06, 2.09], "O4–Mo(s)": [1.91]}, "own_bonds_Å": {"N1–H3": 1.04, "H2–O4": 1.0}, "bader_charge_e": -1.39, "bader_charges_e": {"N1": -1.2, "H2": 0.57, "H3": 0.33, "O4": -1.08}, "work_function_eV": {"clean": 4.15, "with_it": 4.42}, "d_band_centre_of_the_bonded_atoms_when_clean_eV": -0.32, "largest_move_of_a_slab_atom_Å": 0.19, "wavenumbers_cm-1": "53i 200 233 315 470 545 562 581 659 834 3198 3225", "structure_Å": "N1 0.00 0.00 1.22; H2 1.56 -0.89 2.00; H3 -0.73 0.05 1.96; O4 2.41 -1.35 1.77; Mo(s) -0.57 -1.33 -0.25; Mo(s) -0.49 1.47 -0.19; Mo(s) 2.42 -1.47 -0.14"}}, "run_times": ["a search for a fragment's poses with the learned potential PET-MAD (111 atoms): 187 s on 16 vCPUs (AMD EPYC).", "a search for a step's saddles with the learned potential PET-MAD (112 atoms): 2,103 s on 16 vCPUs (Intel Xeon).", "rev-vdW-DF2 search for a saddle and its ends in our DFT code, with the learned potential PET-MAD choosing the steps, 2 runs (112 atoms): 277 to 2,815 s each on 16 vCPUs (AMD EPYC, Intel Xeon).", "rev-vdW-DF2 relaxation of a slab in our DFT code (108 atoms): 56 s on 16 vCPUs (AMD EPYC).", "rev-vdW-DF2 single point on a slab in our DFT code, with a search for lower electronic states, 3 runs (108 to 112 atoms): 31 to 1,487 s each on 16 vCPUs (AMD EPYC, Intel Xeon).", "r²SCAN+rVV10 single point on a slab in our DFT code, with a search for lower electronic states, 2 runs (108 to 112 atoms): 227 to 327 s each on 16 vCPUs (AMD EPYC, Intel Xeon).", "optB88-vdW single point on a slab in our DFT code, with a search for lower electronic states, 2 runs (108 to 112 atoms): 95 to 101 s each on 16 vCPUs (AMD EPYC, Intel Xeon).", "RPBE single point on a slab in our DFT code, with a search for lower electronic states, 2 runs (108 to 112 atoms): 95 to 122 s each on 16 vCPUs (AMD EPYC, Intel Xeon).", "searches for saddles and their ends with a learned potential, and not DFT (112 atoms): 29 s on one shared H100.", "rev-vdW-DF2 force constants of an adsorbate by finite differences in our DFT code (112 atoms): 2,738 s on 16 vCPUs (Intel Xeon)."]}